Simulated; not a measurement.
{"formula": "Cu2GaAlSe4", "space_group": "I-4", "property": "orbital make-up of the electronic states", "method": {"name": "r²SCAN, with Löwdin's projections of the states", "program": "our DFT code", "known_error": "In our tests on 61 crystals, our DFT code and VASP agreed within 0.05 eV on a centre and 1 point on a share nine times in ten, but another choice of orbitals often changes a share by 10 to 60% of itself, and typically moves a centre by 0.1 eV, or by 0.3 for an early metal's d and 0.7 for a metal's p."}, "notes": ["Our DFT code projects the states on free atoms' orbitals, made orthogonal by Löwdin's method, and our own script averages over energy, so counts and shares are approximate.", "A shell's centre is the mean energy of the middle 80% of its filled states, over all its element's atoms, and its marks are the means around their 10% and 90% points. Its count includes its share of the bonds, so a formally empty shell has one too.", "The shares of the highest filled and the lowest empty state are means over any states that are degenerate with them. Those within 0.3 eV can differ, since a flatter band nearby can outweigh that state.", "These states are calculated without spin–orbit coupling, which would split Se 4p.", "The remaining notes are on the crystal's structure and ground state.", "r²SCAN puts Cu's and Ag's filled d levels too high, so such a compound's gap is typically 0.6 to 1.1 eV too narrow, and can close."], "caution": "Some of these results are doubtful; see the notes after them.", "structure": {"cell": {"a": 5.603, "c": 11.067}, "sites": [["Cu", "2a", 0, 0, 0], ["Cu", "2c", 0, 0.5, 0.25], ["Ga", "2b", 0, 0, 0.5], ["Al", "2d", 0, 0.5, 0.75], ["Se", "8g", 0.2483, 0.2494, 0.8741]], "relaxed_in": "r²SCAN", "starting_structure": "a calculated one from the Materials Project"}, "values": {"filled_shells": {"Cu 3d": {"electrons_per_atom": 9.8, "centre_eV": -1.72, "lower_mark_eV": -3.5, "upper_mark_eV": -0.7}, "Ga 4s": {"electrons_per_atom": 1.1, "centre_eV": -7.9, "lower_mark_eV": -14.4, "upper_mark_eV": -3.8}, "Ga 4p": {"electrons_per_atom": 1.7, "centre_eV": null, "lower_mark_eV": null, "upper_mark_eV": -2.1}, "Al 3p": {"electrons_per_atom": 1.6, "centre_eV": null, "lower_mark_eV": null, "upper_mark_eV": -2.1}, "Se 4p": {"electrons_per_atom": 4.7, "centre_eV": -3.87, "lower_mark_eV": -6.2, "upper_mark_eV": -1.1}}, "shares_within_0.3_eV_of_the_valence_band_top_percent": {"Cu 3d": 49, "Se 4p": 46, "Al 3p": 1, "Ga 4p": 1, "the rest": 3}, "shares_within_0.3_eV_of_the_conduction_band_bottom_percent": {"Ga 4s": 21, "Se 4p": 19, "Cu 3d": 3, "the rest": 57}, "shares_of_the_highest_filled_state_percent": {"Se 4p": 51, "Cu 3d": 47, "the rest": 2}, "shares_of_the_lowest_empty_state_percent": {"Ga 4s": 21, "Se 4p": 11, "Cu 3d": 1, "the rest": 67}}, "ground_state": {"method": "r²SCAN", "program": "our DFT code", "energy_above_hull_meV_per_atom": 1, "magnetic_order": "none"}, "notes_on_the_results": {"notes": ["Part of Ga 4p lies far down, among the s bands, which pull its lower mark down to −13.9 eV, and can pull its centre too, which comes out at −6.46 eV, so neither is given as a value.", "Part of Al 3p lies far down, among the s bands, which pull its lower mark down to −14.1 eV, and can pull its centre too, which comes out at −6.79 eV, so neither is given as a value.", "Energies are from the valence-band top, and states are counted down to −12 eV, or −17 for Ga 4s, Ga 4p, Al 3p and Se 4p. A shell may have gaps between its marks, so its centre is a mean and needn't be a level. Weight in a distant band can pull a mark far out, and the centre too.", "The rest of the states lies in shells that aren't named, such as most elements' outer s, or in no orbital, as between the atoms. At the conduction-band bottom it is so large that the named shells are a poor description. Most metals' empty p shells aren't projected on, so their neighbours' counts and shares take in part of that weight."]}, "run_times": {"this_property": ["Our DFT code, r²SCAN single point with density of states (8 atoms, 6×6×6 k-mesh, 11×11×11 k-mesh for the density of states): 39 s on 16 vCPUs (Intel Xeon)."]}}